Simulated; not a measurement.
{"formula": "Rb2Pb(CO3)2", "space_group": "R-3m", "property": "relaxed structure and formation energy", "method": {"name": "r²SCAN", "program": "dft", "known_error": "On oxides and halides in our tests, it missed measured formation enthalpies by 0.07 eV per atom and volumes by 1% on average. Its competing phases and elements may have used any of our builds. Put on one zero, their energies agreed within 0.13 meV per atom in nine of ten, but about one magnetic run in fifty ended in another state."}, "notes": ["A learned potential took the relaxation's first steps, and DFT finished it. No distortion of lower symmetry was looked for, except any that an order of spins or orbitals brings, so the crystal may be unstable against one.", "The values with spin–orbit coupling rest on a further run, with no atom moved. All the others leave it out. In our tests on four compounds of Pb, formation energies lay 0.12 eV per atom below measured enthalpies on average without the coupling, and 0.03 below with it.", "The hull is built from a list of measured and predicted phases of these elements, in the same method. Most of those were relaxed by a learned potential and then loosely by DFT, which in a few left the potential's cell as it was.", "Without spin–orbit coupling, which lowers free atoms of Tl, Pb, Bi and Po, the cohesive energy is too high.", "The formation energy is relative to bcc Rb, fcc Pb, graphite and O₂ molecules.", "Our list of phases has no other structure of this formula, so none was compared.", "The gap in r²SCAN is typically 20 to 30% too narrow, by our tests.", "With spin–orbit coupling a gap in r²SCAN is usually too narrow, so it needn't be nearer the real one than the gap without."], "values": {"formation_energy_eV_per_atom": -1.698, "energy_above_hull_meV_per_atom": 16, "cohesive_energy_eV_per_atom": 5.02, "band_gap_eV": 3.8, "gap_is_direct": false, "least_direct_gap_eV": 4.16, "density_g_per_cm3": 4.66, "volume_Å3_per_atom": 16.12, "magnetic_order": "none", "formation_energy_with_spin_orbit_eV_per_atom": -1.665, "band_gap_with_spin_orbit_eV": 3.47, "least_direct_gap_with_spin_orbit_eV": 3.83, "dimensions_of_bonding": 3, "is_polar": false, "nearest_neighbours_Å": {"C–O": 1.29, "Pb–O": 2.53, "Rb–O": 2.95}, "neighbours": {"Rb": "9 O (6 at 2.95 and 3 at 3.09 Å)", "Pb": "6 O at 2.53 Å [PbO₆ octahedron, angles 83 to 97°]", "C": "3 O at 1.29 Å", "O": "1 C at 1.29 Å, 1 Pb at 2.53 Å (C–O–Pb 139°) and 3 Rb (2 at 2.95 and 1 at 3.09 Å)"}, "shortest_distances_of_other_pairs_Å": {"Rb–C": 3.35, "Rb–Rb": 3.57}, "lowest_mixture_of_other_formulas": [{"formula": "Rb2Pb2(CO3)3", "space_group": "I2_13", "share_of_atoms": 0.727, "formation_energy_eV_per_atom": -1.65, "structure_is_by_analogy": true}, {"formula": "Rb2CO3", "space_group": "P2_1/c", "share_of_atoms": 0.273, "formation_energy_eV_per_atom": -1.885, "structure_is_from": "the Materials Project"}], "energy_above_that_mixture_meV_per_atom": 16}, "structure": {"cell": {"a": 5.59, "c": 19.659}, "sites": [["Rb", "6c", 0, 0, 0.2055], ["Pb", "3a", 0, 0, 0], ["C", "6c", 0, 0, 0.4153], ["O", "18h", 0.1334, 0.8666, 0.5839]], "relaxed_in": "r²SCAN", "before_relaxation": {"source": "a calculated one, made by putting other elements into a structure from the Materials Project or the Crystallography Open Database and relaxing it with the learned potential PET-OMat", "space_group": "R-3m", "cell": {"a": 5.65, "c": 20.321}, "sites": [["Rb", "6c", 0, 0, 0.207], ["Pb", "3a", 0, 0, 0], ["C", "6c", 0, 0, 0.4134], ["O", "18h", 0.1333, 0.8667, 0.5857]]}}, "notes_on_the_results": {"notes": ["Through its 6 O, Pb shares corners with 6 C. Through its 3 O, C shares corners with 3 Pb. That count leaves out Rb.", "No moments survive from a start with parallel spins.", "The band gap is indirect, from Γ to the zone-boundary point k = (0.5, 0, 0.5). The least direct gap lies at the zone-boundary point k = (0.5, 0, 0.5). Here k is in the reciprocal axes of the conventional cell."]}, "run_times": {"relaxation_and_ground_state": ["r²SCAN single point, 3 runs (11 atoms): from 3 s (36 k-points) to 6 s (4×4×4 k-mesh, spin-polarised) on 4 vCPUs (AMD EPYC), summing to 14 s.", "r²SCAN relaxation (11 atoms, 4×4×4 k-mesh, 6 steps): 5 s on 4 vCPUs (AMD EPYC).", "r²SCAN single point with band energies, 2 runs (11 atoms, 4×4×4 k-mesh): 4 s (bands at 20 k-points) and 6 s (bands at 51 k-points) on 4 vCPUs (AMD EPYC).", "r²SCAN+SOC single point with band energies (11 atoms, 36 k-points, bands at 10 k-points): 5 s on 4 vCPUs (AMD EPYC).", "r²SCAN+SOC single point with band energies (11 atoms, 36 k-points, with a search for the band edges over many further k-points): 7 s on 16 vCPUs (Intel Xeon).", "Together these used 4.1 vCPU-minutes."]}}